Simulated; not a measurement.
{"fragment": "Mo(N(CH3)2)3", "formula": "MoC6H18N3", "face": "β-Mo₂N(001)", "about": "Part of a network of reactions for the thermal atomic layer deposition of Mo2N on itself. The slab was cut from the crystal at rev-vdW-DF2's lattice (a = 4.244, c = 7.987 Å), and is 10.3 Å thick, with its lowest 67% of atoms held and Mo and N outermost. In rev-vdW-DF2 it had the lowest surface energy of 12 endings with the film's own formula, of 8 low-index faces that aren't polar, each in its smallest cell. In rev-vdW-DF2's tests of this slab with Cl, CO and an adatom, a finer k-mesh than the energies' moved an energy of adsorption by up to 0.03 eV (1.3%), a wider cell (where the site was the same) by 0.01 eV (0.4%), and more held layers by 0.01 eV (0.6%), where the percentages are of those energies' mean size. In rev-vdW-DF2 3.5% of the bulk crystal's phonon modes are imaginary, down to 125i cm⁻¹, so it may distort, though this slab didn't. By that functional's static energies this ending would take up more N wherever the film is stable, so a lone fragment here binds to a face that would probably be partly covered. Vibrations are taken on a rigid slab, so by the reduced mass the stretch of a bond to one of its N, other than H's, can be a quarter or more too low. The film is taken to be this form of the crystal, though it may grow in another, or be amorphous.", "method": "Plane-wave PAW DFT. rev-vdW-DF2 made the structures and vibrations, from starts that learned potentials proposed, and r²SCAN+rVV10, optB88-vdW and RPBE are single points on those structures. optB88-vdW is close kin to rev-vdW-DF2, so their agreement shows little, and RPBE has no dispersion, so it binds large fragments too weakly. A star marks what is adsorbed. Each fragment is alone in its cell on a clean face, where a film that grows is crowded and rough. Energies are electronic, with no zero-point energy unless they say so. The slab is Mo108N54, with its lowest 108 atoms held, in a cell of 1.62 nm² by 30 Å, with a dipole correction. Its k-mesh is 2×2 shifted for structures and 2×2 shifted for energies, which are extrapolated from a Gaussian smearing of 0.2 eV. Each energy had a search for lower electronic states. rev-vdW-DF2's also tested for a magnet, and the other methods have spin only where it found one. Free molecules and solids were relaxed in rev-vdW-DF2 too, in cells and meshes of their own, and each method has one cutoff for them and the slab. Atoms count as bonded within 1.22 times the sum of their covalent radii plus 0.1 Å, and hollows of different stacking aren't told apart. Wavenumbers are with the slab held still, so by the reduced mass the stretch of a bond to one of its atoms is too low, by up to about half where that atom is much the lighter.", "search": "The learned potential PET-MAD relaxed 112 starts, which were made by docking it at random sites. It then tried 96 changes to the lowest. Another learned potential relaxed 144 more starts. DFT relaxed 4 of the proposed structures.", "known_errors": ["Against 9 binding energies of H, O and small molecules on Ru, Rh and Ir, derived from measurements, the mean absolute error was 0.33 eV (29% of the mean size) in rev-vdW-DF2, 0.49 (43%) in r²SCAN+rVV10, 0.33 (29%) in optB88-vdW and 0.29 (25%) in RPBE. In rev-vdW-DF2, all of them were too strong. RPBE's error is mostly that of NH₃ and two alkanes, which it binds too weakly or not at all. In rev-vdW-DF2, 7 differences between them of over 0.2 eV (0.61 on average) were 25% off, and 100% had the right sign. So rev-vdW-DF2 missed our pass mark (0.2 eV and 25%, with differences under 50% off and 85% right in sign). Trends between faces are barely tested. No measured case had a halogen, a precursor or a large ligand, or was on Mo or a compound.", "In all 26 whole reactions that were checked against tabulated enthalpies (of metal halides, carbonyls and RuO₄), all four methods put the way from the gaseous precursor to the film too far uphill, by a mean 1.6 to 1.9 eV a molecule (47% to 57% of the mean size). Their spread doesn't show this error, and how it's shared among the steps is unknown.", "A random 75 early fragments were searched again, about three times as hard and from another seed. In rev-vdW-DF2 that found a state over 0.1 eV lower (3% of a mean formation energy) in 6 of them, by at most 0.8 eV. The larger ones among them had had about 50 to 65 starts on PET-MAD, where later ones have 112."], "first_starts_that_became_something_else_on_PET-MAD": {"Mo(N(CH3)2)2* + N(CH3)2*": 1}, "formation_energy_eV": {"reaction": "Mo(solid) + 6 CH4(g) + 3 NH3(g) → Mo(N(CH3)2)3* + 7.5 H2(g)", "rev-vdW-DF2": 2.88, "r²SCAN+rVV10": 3.32, "optB88-vdW": 2.49, "RPBE": 6.54, "range": "4.05 eV, 106% of their mean size (0.83 eV without RPBE)", "signs": "agree"}, "in_rev-vdW-DF2": {"bonded": "Mo to 4 Mo; N to 1 Mo (×2)", "bonds_to_the_slab_Å": {"Mo1–Mo(s)": [2.32, 2.94, 2.94, 3.4], "N15–Mo(s)": [2.19], "N24–Mo(s)": [2.19]}, "own_bonds_Å": {"Mo1–N6": 1.98, "C2–N6": 1.45, "N6–C7": 1.45, "Mo1–N15": 2.15, "C11–N15": 1.47, "N15–C16": 1.48, "Mo1–N24": 2.15, "C20–N24": 1.47, "N24–C25": 1.48}, "bader_charge_e": -0.33, "bader_charges_e": {"Mo1": 1.08, "C2": 0.33, "N6": -1.03, "C7": 0.33, "C11": 0.31, "N15": -1.1, "C16": 0.29, "C20": 0.31, "N24": -1.1, "C25": 0.29}, "work_function_eV": {"clean": 4.16, "with_it": 3.43}, "d_band_centre_of_the_bonded_atoms_when_clean_eV": -0.31, "largest_move_of_a_slab_atom_Å": 0.27, "wavenumbers_cm-1": "61 67 83 99 100 104 127 160 171 173 180 194 217 231 241 255 259 277 282 292 308 310 313 317 362 468 469 498 500 525 896 900 931 1006 1007 1023 1044 1061 1061 1095 1101 1101 1115 1116 1140 1187 1189 1216 1368 1369 1375 1391 1391 1398 1411 1416 1417 1419 1419 1423 1429 1436 1437 1439 1441 1447 2847 2854 2856 2858 2859 2860 2883 2895 2919 2921 2921 2922 2975 2981 2988 2989 2998 3000", "poses_and_their_eV_above_it_on_the_structures_mesh": [["Mo to 4 Mo; N to 1 Mo (×2)", 0.0], ["Mo to 3 Mo and 1 N; N to 1 Mo (×2)", 0.07], ["Mo to 4 Mo; N to 1 Mo (×2)", 0.26], ["Mo to 4 Mo; N to 1 Mo (×3)", 0.59]], "structure_Å": "Mo1 0.00 0.00 1.78; C2 2.61 -0.01 3.47; H3 2.97 0.88 4.02; H4 2.97 -0.90 4.02; H5 3.05 -0.01 2.47; N6 1.16 0.00 3.38; C7 0.55 0.00 4.70; H8 0.85 -0.90 5.28; H9 0.85 0.88 5.28; H10 -0.55 0.00 4.62; C11 -1.84 2.21 2.77; H12 -2.60 1.49 2.43; H13 -1.65 2.05 3.85; H14 -2.25 3.23 2.65; N15 -0.59 2.06 2.01; C16 0.42 2.95 2.62; H17 1.40 2.80 2.16; H18 0.11 4.00 2.49; H19 0.51 2.75 3.70; C20 -1.84 -2.21 2.77; H21 -1.65 -2.05 3.85; H22 -2.25 -3.23 2.65; H23 -2.60 -1.49 2.43; N24 -0.59 -2.06 2.01; C25 0.41 -2.95 2.62; H26 0.10 -4.01 2.48; H27 0.51 -2.75 3.70; H28 1.40 -2.80 2.16; Mo(s) 1.37 0.00 -0.10; Mo(s) -2.70 0.00 -0.29; Mo(s) -0.70 -2.08 -0.17; Mo(s) -0.69 2.09 -0.17"}, "run_times": ["a search for a fragment's poses with the learned potential PET-MAD (190 atoms): 1,979 s on 16 vCPUs (Intel Xeon).", "relaxations with a learned potential, and not DFT (190 atoms): 36 s on one shared H100.", "rev-vdW-DF2 relaxation of a slab, 5 runs (162 to 190 atoms): 446 to 1,507 s each on 16 vCPUs (AMD EPYC, Intel Xeon).", "rev-vdW-DF2 single point on a slab, with a search for lower electronic states, 4 runs (162 to 190 atoms): 199 to 2,871 s each on 16 vCPUs (AMD EPYC, Intel Xeon).", "r²SCAN+rVV10 single point on a slab, with a search for lower electronic states, 2 runs (162 to 190 atoms): 473 to 519 s each on 16 vCPUs (AMD EPYC, Intel Xeon).", "optB88-vdW single point on a slab, with a search for lower electronic states, 2 runs (162 to 190 atoms): 121 to 253 s each on 16 vCPUs (AMD EPYC, Intel Xeon).", "RPBE single point on a slab, with a search for lower electronic states, 2 runs (162 to 190 atoms): 97 to 101 s each on 16 vCPUs (AMD EPYC, Intel Xeon).", "rev-vdW-DF2 force constants of an adsorbate by finite differences in the DFT code, 5 runs (190 atoms): 2,282 to 4,164 s each on 16 vCPUs (AMD EPYC, Intel Xeon)."]}